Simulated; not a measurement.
{"formula": "IrTe2", "space_group": "C2/m", "property": "relaxed structure and formation energy", "method": {"name": "r²SCAN", "program": "our DFT code", "known_error": "On compounds other than oxides and halides in our tests, it missed measured formation enthalpies by 0.06 eV per atom and volumes by 1.6% on average. Its competing phases and elements may have used any of our builds. Put on one zero, their energies agreed within 0.13 meV per atom in nine of ten, but about one magnetic run in fifty ended in another state."}, "notes": ["A learned potential took the relaxation's first steps, and DFT finished it. No distortion of lower symmetry was looked for, except any that an order of spins or orbitals brings, so the crystal may be unstable against one.", "The values with spin–orbit coupling rest on a further run, with no atom moved. All the others leave it out. In our tests on six compounds, our DFT code and VASP differed by 0.01 eV per atom on average in the coupling's effect on the formation energy.", "The hull is built from a list of measured and predicted phases of these elements, in the same method. Most of those were relaxed by a learned potential and then loosely by DFT, which in a few left the potential's cell as it was.", "In our tests the cohesive energies of 22 transition metals missed by 0.4 eV per atom on average, and a compound carries its elements' errors in proportion.", "The states at the Fermi level are averaged over about 0.1 eV.", "A label such as Ir1 counts that element's sites, in the structure's order.", "The formation energy is relative to fcc Ir and trigonal Te."], "structure": {"cell": {"a": 20.057, "b": 4.028, "c": 5.405, "beta": 90.35}, "sites": [["Ir", "2a", 0, 0, 0], ["Ir", "4i", 0.3406, 0, 0.5025], ["Te", "4i", 0.1209, 0, 0.2132], ["Te", "4i", 0.2193, 0, 0.7376], ["Te", "4i", 0.4558, 0, 0.2785]], "relaxed_in": "r²SCAN", "before_relaxation": {"source": "a calculated one from the Materials Project", "space_group": "C2/m", "cell": {"a": 20.05, "b": 4.027, "c": 5.406, "beta": 90.38}, "sites": [["Ir", "2a", 0, 0, 0], ["Ir", "4i", 0.3407, 0, 0.502], ["Te", "4i", 0.121, 0, 0.2134], ["Te", "4i", 0.2192, 0, 0.7383], ["Te", "4i", 0.4558, 0, 0.2781]]}}, "values": {"formation_energy_eV_per_atom": -0.341, "energy_above_hull_meV_per_atom": 0, "cohesive_energy_eV_per_atom": 4.23, "band_gap_eV": 0.0, "states_at_fermi_level_per_eV_per_atom": 0.17, "unenhanced_sommerfeld_coefficient_mJ_per_K2_per_mol_of_atoms": 0.41, "density_g_per_cm3": 10.21, "volume_Å3_per_atom": 24.26, "magnetic_order": "none", "formation_energy_with_spin_orbit_eV_per_atom": -0.321, "band_gap_with_spin_orbit_eV": 0.0, "states_at_fermi_level_with_spin_orbit_per_eV_per_atom": 0.18, "dimensions_of_bonding": 3, "is_polar": false, "nearest_neighbours_Å": {"Ir–Te": 2.61}, "neighbours": {"Ir1": "6 Te (4 at 2.67 and 2 at 2.68 Å) [IrTe₆ octahedron, angles 82 to 98°]", "Ir2": "6 Te at 2.61 to 2.75 Å [IrTe₆ octahedron, angles 80 to 100°]", "Te1": "3 Ir (2 at 2.65 and 1 at 2.68 Å)", "Te2": "3 Ir (2 at 2.68 and 1 at 2.75 Å)", "Te3": "3 Ir (1 at 2.61 and 2 at 2.67 Å) and 1 Te at 2.97 Å"}, "lowest_mixture_of_other_formulas": [{"formula": "Ir9Te16", "space_group": "P2/m", "share_of_atoms": 0.758, "formation_energy_eV_per_atom": -0.279, "structure_is_by_analogy": true}, {"formula": "IrTe3", "space_group": "P2_1/c", "share_of_atoms": 0.242, "formation_energy_eV_per_atom": -0.301, "structure_is_by_analogy": true}], "energy_above_that_mixture_meV_per_atom": -58}, "measured": ["The measured Sommerfeld coefficient is 1.8 mJ/K² per mole of formula units, at low temperatures, from the heat capacity, on a polycrystal (Li et al., arXiv:1505.06124, 2015).", "Measured: Sommerfeld coefficient 0.6 mJ/(K² mol of atoms) (at low temperatures, from the heat capacity, on a polycrystal).", "Measured on IrTe2 (P-3m1): density 10.3 g/cm³ (X-ray density).", "Measured on Te2Ir (C2): volume 23.77 Å³/atom (100 K, diffraction)."], "notes_on_the_results": {"notes": ["Through its 6 Te, Ir1 shares edges with 2 Ir, and corners with 8 Ir (Ir–Te–Ir 121 to 124°). Through its 6 Te, Ir2 shares edges with 4 Ir, and corners with 4 Ir (Ir–Te–Ir 121 to 124°).", "Another structure of this formula, one from the Materials Project in space group Pnma, lies 5 meV per atom below the crystal, which counts as a tie, and its volume is about 2% larger.", "The relaxed crystal is itself among the listed phases, one from the Materials Project, and the Materials Project or the COD lists a sample in its space group.", "No lower state came from starting with parallel spins."]}, "run_times": {"relaxation_and_ground_state": ["Our DFT code, r²SCAN single point, 2 runs (9 atoms): 11 s (48 k-points, spin-polarised) and 14 s (160 k-points, light settings) on 4 vCPUs (AMD EPYC).", "Our DFT code, r²SCAN single point, 3 runs (9 atoms): from 7 s (160 k-points, spin-polarised, light settings) to 10 s (400 k-points) on 16 vCPUs (AMD EPYC), summing to 26 s.", "Our DFT code, r²SCAN relaxation (9 atoms, 200 k-points, 5 steps): 11 s on 16 vCPUs (AMD EPYC).", "Our DFT code, r²SCAN single point with band energies (9 atoms, 200 k-points, bands at 264 k-points): 14 s on 16 vCPUs (AMD EPYC).", "Our DFT code, r²SCAN single point with density of states (9 atoms, 100 k-points, 800-point k-mesh for the density of states): 9 s on 16 vCPUs (AMD EPYC).", "Our DFT code, r²SCAN+SOC single point with density of states (9 atoms, 100 k-points, 800-point k-mesh for the density of states): 29 s on 16 vCPUs (AMD EPYC).", "Together these used 25 vCPU-minutes."]}}